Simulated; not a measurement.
{"step": "AlH3(N(CH3)3)* → AlH2(N(CH3)3)* + H*", "face": "Cu(111)", "about": "Part of a network of reactions for the thermal atomic layer deposition of Cu on itself. The slab was cut from the crystal at rev-vdW-DF2's lattice (a = 3.608 Å), and is 6.2 Å thick, with its lowest 50% of atoms held. In rev-vdW-DF2's tests of this slab with Cl, CO and an adatom, a finer k-mesh than the energies' moved an energy of adsorption by up to 0.02 eV (1.4%), a wider cell (where the site was the same) by 0.03 eV (2.2%), and more held layers by 0.04 eV (3.0%), where the percentages are of those energies' mean size.", "method": "Plane-wave PAW DFT in our DFT code. rev-vdW-DF2 made the structures and vibrations, from starts that learned potentials proposed, and r²SCAN+rVV10, optB88-vdW and RPBE are single points on those structures. optB88-vdW is close kin to rev-vdW-DF2, so their agreement shows little, and RPBE has no dispersion, so it binds large fragments too weakly. A star marks what is adsorbed. Each fragment is alone in its cell on a clean face, where a film that grows is crowded and rough. Energies are electronic, with no zero-point energy unless they say so. The slab is Cu64, with its lowest 32 atoms held, in a cell of 0.90 nm² by 25 Å, with a dipole correction. Its k-mesh is 2×2 shifted for structures and 4×4 shifted for energies, which are extrapolated from a Gaussian smearing of 0.2 eV. Each energy had a search for lower electronic states. rev-vdW-DF2's also tested for a magnet, and the other methods have spin only where it found one. Wavenumbers are with the slab held still, so by the reduced mass the stretch of a bond to one of its atoms is too low, by up to about half where that atom is much the lighter. Reactants and products are each at their lowest found, and apart, from runs that aren't among those timed here. For a metal complex that any cycle doses, a whole silane, H2, O2, O3 and N2O, that is only among the forms in which it lands from the gas. Free molecules and solids were relaxed in rev-vdW-DF2 too, in cells and meshes of their own, and each method has one cutoff for them and the slab. Atoms count as bonded within 1.22 times the sum of their covalent radii plus 0.1 Å, and hollows of different stacking aren't told apart.", "search": "The learned potential PET-MAD began 18 scans and 40 guesses with the bonds half made, and refined the lowest, which it also tried at 24 other places. Another learned potential climbed from 32 copies of the lowest tops. DFT tried 4 of the lowest paths, and a lower one may exist. Moves between sites and conformers are taken to be faster than the step. One calculator jumped between all these structures, which is the likely cause of any warning on its trajectory's energy.", "known_errors": ["Against 15 barriers of small molecules on Ru, Rh, Ir and NiAl, derived from measurements (three are those of functionals that match molecular beams, one of them RPBE), the mean absolute error was 0.41 eV (46% of the mean size) in rev-vdW-DF2, 0.50 (55%) in r²SCAN+rVV10, 0.35 (39%) in optB88-vdW and 0.16 (18%) in RPBE. On average rev-vdW-DF2 put the 7 from the gas 0.56 eV (77%) too low, the 5 splittings on the surface 0.29 eV (31%) too low and the 3 recombinations 0.28 eV (22%) too high. In rev-vdW-DF2, 29 differences between them of over 0.2 eV (0.87 on average) were 58% off, and 86% had the right sign. So rev-vdW-DF2 missed our pass mark (0.2 eV and 25%, with differences under 50% off and 85% right in sign). RPBE met it. Trends between faces are barely tested. No measured case had a halogen, a precursor or a large ligand, or was on Mo or a silicide.", "In all 26 whole reactions that were checked against tabulated enthalpies (of metal halides, carbonyls and RuO₄), all four methods put the way from the gaseous precursor to the film too far uphill, by a mean 1.6 to 1.9 eV a molecule (47% to 57% of the mean size). Their spread doesn't show this error, and how it's shared among the steps is unknown.", "A random 162 steps were searched again on PET-MAD alone, about three times as hard and from another seed. In rev-vdW-DF2 its top was over 0.1 eV lower (about 14% of a typical barrier) in 24, and that much higher in 11. Only 10 of the lower ones were converged saddles that lead to the products, and those were at most 0.5 eV lower.", "As a test of the program alone, VASP made r²SCAN+rVV10 single points on the same structures for 1099 steps of smaller fragments without spin. Its barriers differed from our DFT code's by a mean 0.004 eV (0.6% of their mean size), and by at most 0.03."], "outcome": "The top is a saddle that was converged on DFT's forces, with a negative curvature along its mode. DFT relaxations from its two sides gave the structures before and after it. Those could stop at 0.05 eV/Å, so either may be a shelf and no true minimum.", "top_above_the_reactants_eV": {"rev-vdW-DF2": 0.08, "r²SCAN+rVV10": 0.06, "optB88-vdW": 0.11, "RPBE": 0.12, "range": "0.06 eV, of values near zero (0.05 eV without RPBE)"}, "top_above_the_free_molecule_eV": {"rev-vdW-DF2": -1.47, "r²SCAN+rVV10": -1.94, "optB88-vdW": -1.4, "RPBE": -0.42, "range": "1.52 eV, 116% of their mean size (0.54 eV without RPBE)", "signs": "agree"}, "reaction_energy_eV": {"rev-vdW-DF2": -0.12, "r²SCAN+rVV10": -0.16, "optB88-vdW": -0.09, "RPBE": -0.13, "range": "0.07 eV, 56% of their mean size (0.07 eV without RPBE)", "signs": "agree"}, "rates": {"about": "By transition-state theory, at kT/h over the highest in free energy of the top and the two sides, with no tunnelling, diffusion or count of equivalent paths. Where two fragments meet, a constant is per site, and is to be multiplied by both coverages. The adsorbate's atoms vibrate harmonically on a rigid slab, with imaginary modes and those under 50 cm⁻¹ raised to that, which understates the entropy of what is loosely bound.", "°C": [200, 300, 400], "forward": {"rev-vdW-DF2_zero_point_change_to_the_top_eV": -0.07, "rev-vdW-DF2_prefactor_over_the_top_at_300_°C_per_s": "6.5e+12", "log10_rate_constant_per_s": {"rev-vdW-DF2": [12.6, 12.7, 12.8], "r²SCAN+rVV10": [12.9, 12.9, 12.9], "optB88-vdW": [12.3, 12.5, 12.6], "RPBE": [12.2, 12.4, 12.5], "range": [0.7, 0.5, 0.4], "range_without_RPBE": [0.6, 0.4, 0.3]}}, "backward": {"rev-vdW-DF2_zero_point_change_to_the_top_eV": -0.05, "rev-vdW-DF2_prefactor_over_the_top_at_300_°C_per_s": "1.0e+13", "log10_rate_constant_per_s": {"rev-vdW-DF2": [11.3, 11.6, 11.9], "r²SCAN+rVV10": [11.1, 11.5, 11.7], "optB88-vdW": [11.2, 11.6, 11.9], "RPBE": [10.8, 11.2, 11.6], "range": [0.5, 0.4, 0.3], "range_without_RPBE": [0.2, 0.1, 0.2]}}, "from_the_gas": {"about": "Of an ideal gas that is trapped at every collision, and then either leaves or takes this step, on 15 sites a nm².", "collisions_per_site_and_s_at_10_Pa": [8600.0, 7800.0, 7200.0], "log10_chance_per_collision": {"rev-vdW-DF2": [0.0, 0.0, 0.0], "r²SCAN+rVV10": [0.0, 0.0, 0.0], "optB88-vdW": [0.0, 0.0, 0.0], "RPBE": [-0.1, -0.4, -0.8], "range": [0.1, 0.4, 0.8], "range_without_RPBE": [0.0, 0.0, 0.0]}}}, "in_rev-vdW-DF2": {"apart": {"AlH3(N(CH3)3)*": "Al to 3 Cu; H to 1 Cu (×2)", "AlH2(N(CH3)3)*": "Al to 3 Cu; H to 1 Cu", "H*": "H to 3 Cu"}, "along_the_path": {"before": {"eV_against_the_top_on_the_structures_mesh": -0.09, "parting_Al1–H16_Å": 1.75, "bonded": "Al to 3 Cu; H to 1 Cu (×2)"}, "top": {"eV_against_the_top_on_the_structures_mesh": 0.0, "parting_Al1–H16_Å": 2.02, "bonded": "Al to 3 Cu; H to 1 Cu (×2)"}, "after": {"eV_against_the_top_on_the_structures_mesh": -0.11, "parting_Al1–H16_Å": 2.87, "bonded": "Al to 3 Cu; H to 1 Cu; H to 3 Cu"}}, "at_the_top": {"bonds_to_the_slab_Å": {"Al1–Cu(s)": [2.45, 2.5, 2.67], "H15–Cu(s)": [1.66], "H16–Cu(s)": [1.62]}, "own_bonds_Å": {"Al1–N6": 2.09, "C2–N6": 1.48, "N6–C7": 1.49, "N6–C11": 1.49, "Al1–H15": 1.76, "Al1–H16": 2.02, "Al1–H17": 1.6}, "bader_charge_e": 0.39, "bader_charges_e": {"Al1": 2.11, "C2": 0.27, "N6": -1.12, "C7": 0.28, "C11": 0.28}, "work_function_eV": {"clean": 5.02, "with_it": 3.23}, "d_band_centre_of_the_bonded_atoms_when_clean_eV": -2.44, "largest_move_of_a_slab_atom_Å": 0.16, "wavenumbers_cm-1": "267i 44 46 59 105 118 178 229 244 254 295 300 317 381 411 418 456 495 559 632 803 979 981 1032 1080 1081 1133 1211 1221 1229 1262 1364 1385 1388 1422 1425 1427 1437 1447 1453 1462 1813 2906 2924 2932 2977 3006 3011 3023 3036 3051", "structure_Å": "Al1 0.00 0.00 2.06; C2 -2.30 -1.58 3.23; H3 -2.94 -0.74 2.93; H4 -2.23 -2.28 2.38; H5 -2.75 -2.10 4.09; N6 -0.95 -1.08 3.57; C7 -1.06 -0.16 4.72; H8 -1.53 -0.68 5.58; H9 -0.06 0.20 5.00; H10 -1.68 0.70 4.44; C11 -0.08 -2.23 3.94; H12 -0.49 -2.74 4.83; H13 0.93 -1.87 4.15; H14 -0.04 -2.94 3.10; H15 -1.37 1.07 1.80; H16 0.97 -1.59 1.28; H17 1.13 0.63 3.00; Cu(s) 0.01 -1.32 0.00; Cu(s) -1.30 0.94 0.15; Cu(s) 1.30 0.97 -0.06"}}, "doubts": ["Some of these results are doubtful; see the notes after them."], "notes_on_the_results": {"doubts": ["On PET-MAD the molecule broke as it landed in 18 of 112 tries, so it probably also has a faster way to split than this one."]}, "run_times": ["a search for a fragment's poses with the learned potential PET-MAD (81 atoms): 1,496 s on 16 vCPUs (Intel Xeon).", "a search for a step's saddles with the learned potential PET-MAD (81 atoms): 617 s on 16 vCPUs (AMD EPYC).", "rev-vdW-DF2 search for a saddle and its ends in our DFT code, with the learned potential PET-MAD choosing the steps, 2 runs (81 atoms): 526 to 732 s each on 16 vCPUs (AMD EPYC, Intel Xeon).", "rev-vdW-DF2 relaxation of a slab in our DFT code (64 atoms): 33 s on 16 vCPUs (AMD EPYC).", "rev-vdW-DF2 single point on a slab in our DFT code, with a search for lower electronic states, 3 runs (64 to 81 atoms): 22 to 738 s each on 16 vCPUs (AMD EPYC, Intel Xeon).", "r²SCAN+rVV10 single point on a slab in our DFT code, with a search for lower electronic states, 2 runs (64 to 81 atoms): 210 to 271 s each on 16 vCPUs (AMD EPYC).", "optB88-vdW single point on a slab in our DFT code, with a search for lower electronic states, 2 runs (64 to 81 atoms): 73 to 201 s each on 16 vCPUs (Intel Xeon).", "RPBE single point on a slab in our DFT code, with a search for lower electronic states, 2 runs (64 to 81 atoms): 50 to 169 s each on 16 vCPUs (AMD EPYC, Intel Xeon).", "searches for saddles and their ends with a learned potential, and not DFT (81 atoms): 24 s on one shared H100.", "rev-vdW-DF2 force constants of an adsorbate by finite differences in our DFT code, 3 runs (81 atoms): 535 to 1,760 s each on 16 vCPUs (AMD EPYC, Intel Xeon)."]}